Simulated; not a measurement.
{"formula": "LiSrPuBr6", "space_group": "P-31c", "property": "electric field gradients and quadrupole couplings", "method": {"name": "r²SCAN+U (U = 1 eV on Pu)", "program": "dft", "known_error": "In our tests on 74 crystals, none a known magnet or with a U, 83 quadrupole couplings lay typically 10% from the measured ones, but small ones can be far off, and in four salts with nearly degenerate d orbitals Fe's Mössbauer splittings were mostly 1.6 to 3 times too large."}, "notes": ["The gradients are for atoms at rest. Vzz is the tensor's principal value of largest size. A coupling is the size of eQVzz/h, for the isotope's tabulated quadrupole moment Q (Stone, IAEA, INDC(NDS)-0833, 2021).", "Spin–orbit coupling is left out, which can move the gradients at and beside Pu. In our tests it moved some heavy elements' by next to nothing, and Bi's in Bi₂Se₃ by over half.", "The remaining notes are on the crystal's structure and ground state.", "With spin–orbit coupling a gap in r²SCAN+U is usually too narrow, so it needn't be nearer the real one than the gap without.", "r²SCAN+U can choose the wrong magnetic order, or give one to a crystal that really has none."], "caution": "Some of these results are doubtful; see the notes after them.", "structure": {"cell": {"a": 7.191, "c": 13.352}, "sites": [["Li", "2c", "1/3", "2/3", 0.25], ["Sr", "2b", 0, 0, 0], ["Pu", "2d", "2/3", "1/3", 0.25], ["Br", "12i", 0.0126, 0.3577, 0.1304]], "relaxed_in": "r²SCAN+U (U = 1 eV on Pu)", "starting_structure": "a calculated one from the Alexandria database"}, "values": {"sites": {"Li": {"Vzz_1e21_V_per_m2": -0.01, "asymmetry": 0.2, "isotope": "7Li", "quadrupole_coupling_size_MHz": 0.0099, "highest_NQR_line_MHz": 0.005}, "Sr": {"Vzz_1e21_V_per_m2": -0.24, "asymmetry": 0.14, "isotope": "87Sr", "quadrupole_coupling_size_MHz": 1.8, "highest_NQR_line_MHz": 0.299}, "Pu": {"Vzz_1e21_V_per_m2": null}, "Br": {"Vzz_1e21_V_per_m2": -9.85, "asymmetry": 0.9, "isotope": "79Br", "quadrupole_coupling_size_MHz": 73.5, "highest_NQR_line_MHz": 41.4}}}, "ground_state": {"method": "r²SCAN+U", "program": "dft", "energy_above_hull_meV_per_atom": 19, "magnetic_order": "ferromagnetic", "kind_of_order_is_decided_in_this_method": false}, "notes_on_the_results": {"notes": ["In 10²¹ V/m², Vzz comes out as +8.33 (asymmetry 0.06) at Pu. That isn't given as a value, since the f shell may be partly filled, and this calculation can't be relied on for which of its orbitals are filled.", "By Löwdin's projections, Br's p orbital along the axis of Vzz holds 1.86 electrons, and the two across it 1.79 each on average. These counts move charge from anions to cations, so they compare only between sites with like neighbours, and to about 0.03 electron. In our tests an imbalance of under 0.2 electron followed the gradient poorly.", "The gradients are those of the magnetic state, whose order, uneven filling of the orbitals or slight distortion can give a site a gradient or an asymmetry that the structure's symmetry forbids. Where it makes a site's atoms differ, the largest is given. Vzz runs from −9.85 to −8.67 at Br. An NQR line leaves out the hyperfine field of that order, which would split it.", "Where the asymmetry is near 1, Vzz's sign and axis say little.", "The remaining notes are on the crystal's structure and ground state.", "The ground state's moments on plutonium are the spins alone, without the orbital moments that spin–orbit coupling brings. The real moments on plutonium, and their order, may be quite different, or they may vanish.", "The magnetic order is undecided, since the lowest states are too close to rank with confidence. The spins lie 7.2 Å or more apart and hardly couple, so they would be paramagnetic at all but the lowest temperatures.", "An order of the f orbitals strains the crystal by up to 0.4%, which is averaged out in the structure that is given.", "The electrons with a U may settle in several states, and this is the lowest that a search found in this cell."]}, "run_times": {"this_property": ["r²SCAN+U single point with electric field gradients (18 atoms, 60 k-points, spin-polarised): 60 s on 16 vCPUs (Intel Xeon).", "r²SCAN+U single point (18 atoms, 60 k-points, spin-polarised): 1.8 min on 16 vCPUs (Intel Xeon).", "Together these used 45 vCPU-minutes."]}}